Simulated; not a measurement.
{"formula": "In2ZrF6", "space_group": "C2/m", "property": "dielectric response", "method": {"name": "r²SCAN perturbation theory for the field, and r²SCAN+rVV10 finite displacements for the vibrations, at 0 K", "program": "dft", "known_error": "In our tests against measurements, in r²SCAN, electronic permittivities under 5, in transition metals' compounds, were typically 10% off (4 crystals), and static ones from 20 to 40 were 16% off (20, mostly measured at room temperature)."}, "notes": ["The indices and the reflectance, at normal incidence, hold well below the gap and above the vibrations, and the polarisability is by Clausius and Mossotti's relation. A single permittivity is a mean over directions, and the single index and the reflectance follow from the mean electronic permittivity. The principal indices are listed lowest first, and the birefringence is their spread.", "Tensors have x along a and y in the plane of a and b, and a Born tensor is that of the atom at its site's listed position, with a row for each direction of the field. An element's sites are numbered in the structure's order.", "The listed frequencies are harmonic, at Γ and transverse, with each degenerate set given once, and a negative one is imaginary. Stability away from Γ wasn't calculated.", "The remaining notes are on the crystal's structure and ground state.", "The gap of a halide in r²SCAN+rVV10 is typically 25 to 35% too narrow, by our tests."], "caution": "Some of these results are doubtful; see the notes after them.", "values": {"static_permittivity": 22.9, "electronic_permittivity": 3.43, "ionic_permittivity": 19.4, "refractive_index": 1.85, "principal_refractive_indices": [1.749, 1.762, 2.029], "birefringence": 0.28, "reflectance_below_the_gap": 0.089, "electronic_polarisability_Å3_per_formula_unit": 17.5, "static_permittivity_tensor": [[20.5, 0, 0.9], [0, 26.6, 0], [0.9, 0, 21.5]], "electronic_permittivity_tensor": [[3.75, 0, -0.5], [0, 3.1, 0], [-0.5, 0, 3.43]], "born_charges_e": [{"site": "In", "mean": 1.89, "tensor": [[1.13, 0, -0.08], [0, 2.29, 0], [0.34, 0, 2.26]]}, {"site": "Zr", "mean": 5.37, "tensor": [[5.53, 0, -0.61], [0, 5.08, 0], [-0.42, 0, 5.51]]}, {"site": "F1", "mean": -1.6, "tensor": [[-2.33, 0, 0.19], [0, -0.57, 0], [-0.13, 0, -1.9]]}, {"site": "F2", "mean": -1.49, "tensor": [[-0.78, 0.1, 0.1], [-0.09, -2.13, -0.85], [0, -0.97, -1.55]]}], "infrared_active_frequencies_cm-1": [54, 73, 76, 95, 148, 162, 169, 178, 209, 429, 464, 488], "permittivity_that_each_adds": [4.83, 7.12, 4.56, 0.02, 0.75, 0.11, 0.08, 0.3, 0.32, 0.43, 0.5, 0.41], "other_optical_frequencies_cm-1": [-21, 61, 64, 85, 91, 104, 203, 214, 226, 443, 450, 581], "highest_polar_longitudinal_frequency_cm-1": 583}, "structure": {"cell": {"a": 6.785, "b": 7.546, "c": 6.791, "beta": 109.5}, "sites": [["In", "4i", 0.3603, 0, 0.6683], ["Zr", "2a", 0, 0, 0], ["F", "4i", 0.3088, 0, 0.0281], ["F", "8j", 0.0492, 0.1864, 0.2216]], "relaxed_in": "r²SCAN+rVV10", "starting_structure": "a calculated one from the Alexandria database"}, "ground_state": {"method": "r²SCAN+rVV10", "program": "dft", "energy_above_hull_meV_per_atom": 68, "magnetic_order": "none"}, "notes_on_the_results": {"notes": ["Light that passes straight through the layers has indices of 1.762 and 1.917, which differ by 0.155.", "For a field straight across the layers the static permittivity is 21.5. Of the 19.4 that the ions add to the mean permittivity, 7.12 comes from the vibration at 73 cm⁻¹ (kinetic energy 49% F and 42% In), 4.83 from that at 54 cm⁻¹ (51% F and 42% In) and 4.56 from that at 76 cm⁻¹ (45% In, 42% F and 13% Zr).", "The lowest optical vibration's kinetic energy is 100% F, and the highest one's 100% F.", "The lowest frequency is too near zero to tell whether the crystal would distort, since for such a vibration a real one under 29 cm⁻¹ can't be told from an imaginary one.", "By site, the lowest vibration's kinetic energy is 58% F2 and 42% F1.", "The structure's symmetry forbids piezoelectricity."]}, "run_times": {"this_property": ["r²SCAN+rVV10 finite-difference Γ-point phonons with their ground state (9 atoms, 63 k-points): 35 s on 16 vCPUs (AMD EPYC).", "r²SCAN DFPT permittivity and Born charges with their ground state (9 atoms, 63 k-points, further k-points of its own for the field's response): 14 s on 16 vCPUs (AMD EPYC).", "Together these used 13 vCPU-minutes."]}}